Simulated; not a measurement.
{"formula": "RbSrNpBr6", "space_group": "P-31c", "property": "Mössbauer parameters", "of": {"nucleus": "237Np"}, "method": {"name": "r²SCAN", "program": "dft", "known_error": "In our tests its isomer shifts missed 6 measured ones by 6 mm/s on average, of a range of 92."}, "notes": ["The parameters are for atoms at rest. They are calculated with harder PAW data than usual. Velocities are for the γ ray of 59.54 keV. They are calculated without the U, on the structure and in the magnetic order that r²SCAN+U gave. The coupling is eQVzz, for the ground level's tabulated quadrupole moment Q of +3886 mb (Stone, IAEA, INDC(NDS)-0833, 2021).", "The isomer shift is against NpAl₂, from the density at the nucleus by a straight line that is fitted to the measured shifts of 6 sites. So few sites, of which only one is in a metal, make the known error itself unsure. The one of Np(VI) was missed by 16 mm/s when it was left out of the fit. We haven't compared this nucleus's calculated couplings with measured ones.", "Spin–orbit coupling is left out, which can move the gradients at and beside Np. In our tests it moved some heavy elements' by next to nothing, and Bi's in Bi₂Se₃ by over half.", "The gradients are those of the magnetic state, whose order, uneven filling of the orbitals or slight distortion can give a site a gradient or an asymmetry that the structure's symmetry forbids.", "The remaining notes are on the crystal's structure and ground state.", "The ground state's moments on neptunium are the spins alone, without the orbital moments that spin–orbit coupling brings. The real moments on neptunium, and their order, may be quite different, or they may vanish.", "With spin–orbit coupling a gap in r²SCAN+U is usually too narrow, so it needn't be nearer the real one than the gap without.", "r²SCAN+U can choose the wrong magnetic order, or give one to a crystal that really has none."], "caution": "The crystal's structure or ground state is in some doubt; see the notes after the results.", "values": {"sites": {"Np": {"isomer_shift_mm_per_s": 29, "quadrupole_coupling_mm_per_s": null}}}, "structure": {"cell": {"a": 7.841, "c": 14.26}, "sites": [["Rb", "2b", 0, 0, 0], ["Sr", "2c", "1/3", "2/3", 0.25], ["Np", "2d", "2/3", "1/3", 0.25], ["Br", "12i", 0.0126, 0.3735, 0.6348]], "relaxed_in": "r²SCAN+U (U = 1 eV on Np)", "starting_structure": "a calculated one from the Alexandria database"}, "ground_state": {"method": "r²SCAN+U", "program": "dft", "energy_above_hull_meV_per_atom": 36, "magnetic_order": "ferromagnetic", "kind_of_order_is_decided_in_this_method": false}, "notes_on_the_results": {"notes": ["At Np the calculation gives a quadrupole coupling eQVzz of +12.87 mm/s, from Vzz = +6.58 along c and η = 0, with Vzz in 10²¹ V/m².", "No quadrupole coupling is given as a value, since the f shell may be partly filled, and this calculation can't be relied on for which of its orbitals are filled.", "No hyperfine field is given, since at Np it usually comes mostly from the 5f electrons' orbital moment, which needs spin–orbit coupling.", "The remaining notes are on the crystal's structure and ground state.", "The magnetic order is undecided, since the lowest states are too close to rank with confidence. The spins lie 7.8 Å or more apart and hardly couple, so they would be paramagnetic at all but the lowest temperatures.", "The electrons with a U may settle in several states, and this is the lowest that a search found in this cell."]}, "run_times": {"this_property": ["r²SCAN single point (18 atoms, 18 k-points, spin-polarised): 95 s on 4 vCPUs (Intel Xeon).", "r²SCAN single point (18 atoms, 75 k-points, spin-polarised): 60 s on 16 vCPUs (Intel Xeon).", "r²SCAN single point with electric field gradients (18 atoms, 75 k-points, spin-polarised, 800 eV cutoff): 2.2 min on 16 vCPUs (Intel Xeon).", "Together these used 58 vCPU-minutes."]}}